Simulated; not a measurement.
{"property": "adsorption energy", "adsorbate": "Cl", "adsorbate_name": "chlorine atom", "adsorbate_formula": "Cl", "surface": "Ru(0001), with a quarter layer of O in hcp hollows (2×2)", "series": ["Adsorption of single atoms on Ru(0001), with a quarter layer of O in hcp hollows (2×2), changing the element", "Adsorption of Cl on metals with adsorbed O, changing the metal, with its usual cover of O", "Adsorption of Cl on the metals, nitrides and oxides that meet in selective deposition, changing the surface", "Adsorption of Cl on Ru(0001), changing how the surface is ended"], "definition": "The energy of the slab with one adsorbate, less those of the relaxed clean slab and the free adsorbate, so that a negative one means binding. It has no zero-point, thermal or spin–orbit term.", "method": "Plane-wave PAW DFT, with a dipole correction and Gaussian smearing of 0.2 eV, extrapolated to none. r²SCAN+rVV10 relaxed the slabs at a cutoff of 570 eV with a shifted 2×2 mesh, and their energies are single points with a shifted 3×3 mesh. rev-vdW-DF2, vdW-DF2 and RPBE each relaxed the lowest structure and its references again, with no search of its own (so a looser form may be lower in it) and with the slab scaled to its own lattice, at 510 eV (570 for vdW-DF2). The free adsorbate is in a box, at Γ with 0.01 eV of smearing. The DFT code's cutoffs are the middle of a smooth edge, and its single points have its search for lower electronic states. The slab's runs have no spin, and that with the adsorbate was tested for a magnetic state.", "slab": "The slab was cut from the bulk crystal, with 4 atomic layers. The lowest 2 are held at the bulk's places. Its cell has 64 Ru and 4 O, and one adsorbate on one side, which is 0.99 per nm².", "search": "The learned potential PET-MAD with D3 and another learned potential proposed poses from 128 starts and 8 further moves. DFT took a few steps in 5 trials, and went on to relax 4. The search didn't look for reactions with the surface or for sites beneath it, which may lie lower. Starts were put in contact, so a barrier may lie between the gas and a structure here.", "known_errors": "This sort of face wasn't checked against measurements. On others r²SCAN+rVV10 mostly bound small adsorbates too strongly, with mean errors of 23% for atoms, radicals and CO on bare metals, 31% for other molecules there and 41% on bare conducting compounds. Against the RPA on its own structures, on Cu, Ru, Mo and TiN, r²SCAN+rVV10 bound molecules more strongly by 0.42 eV on average (44%, in 38 cases), and atoms and radicals by 0.45 eV (12%, in 17). rev-vdW-DF2 did so by 21% and 13%. In 70 random cases, two searches that were at least as thorough as this one differed by over 0.05 eV in five (by up to 1.2 eV, or about 50%), and in a sixth only one of them found a minimum with the molecule whole. So a lower structure is missed in a few per cent or more. In 25 cases, 1.3 to 2 times the area moved the energy by 0.02 eV on average (1%), and 0.19 at most. On ten metallic faces two more held layers moved CO's and O's energies by 0.06 eV on average (2%), and by 0.13 at most.", "adsorption_energy_eV": {"r²SCAN+rVV10": -3.59, "rev-vdW-DF2": -3.46, "vdW-DF2": -2.84, "RPBE": -2.88}, "the_same_from_half_of_Cl2_eV": {"r²SCAN+rVV10": -2.28, "rev-vdW-DF2": -2.04, "vdW-DF2": -1.7, "RPBE": -1.58}, "in_r²SCAN+rVV10": {"geometry": {"about": "A bond here is a distance within 0.4 Å of the sum of two covalent radii, or 0.3 Å with H.", "binding": "It is bonded to 3 Ru of the surface, in a hollow with no atom of the next layer beneath it.", "bonds_to_the_surface": {"adsorbate Cl to surface Ru (which had 1 O among its neighbours)": {"ang": [2.48, 2.48, 2.48], "bond_index_ICOBI": [0.26, 0.26, 0.25]}}, "height_of_its_lowest_Cl_over_the_outermost_O_ang": 0.85, "largest_move_in_the_slab_but_for_H_ang": {"O": 0.07}, "shortest_distance_to_its_periodic_images_ang": 10.79}, "parts_of_the_energy_eV": {"straining_the_slab": 0.1, "joining_the_two_in_those_shapes": -3.69}, "rVV10's_term_within_the_whole_eV": -0.21, "bader_charges_e": {"net_on_the_adsorbate's_atoms": -0.43, "at_its_closest_bonds_before_and_after": {"surface Ru (which had 1 O among its neighbours)": [0.24, 0.35]}}, "work_function_clean_and_covered_eV": [5.29, 5.22], "d_band_centre_of_the_clean_site_from_the_fermi_level_eV": {"Ru": -1.81}, "moments_muB": {"free_adsorbate": 1.0, "clean_slab": 0.0, "slab_with_the_adsorbate": 0.0, "of_which_on_the_adsorbate_by_hirshfeld": 0.0}, "vibrations": {"about": "Harmonic and unscaled. The slab is fixed but for atoms bonded to the adsorbate (unless 6.5 or more times as heavy as their partner), so some modes are partly the slab's. The zero-point change is with all of it fixed. The adsorbed list has only modes with over 12% of their kinetic energy on the adsorbate. Modes against the surface are rough, and those under 100 cm⁻¹ aren't listed.", "adsorbed_per_cm": [288], "change_of_zero_point_energy_on_adsorption_eV": 0.03}, "other_relaxed_structures": [{"binding": "It is bonded to 3 Ru of the surface, in a hollow with an atom of the next layer beneath it.", "closest_bonds": ["adsorbate Cl to surface Ru, 2.45 Å", "adsorbate Cl to surface Ru (which had 1 O among its neighbours), 2.50 Å"], "energy_from_the_same_zero_eV": -3.59}, {"binding": "It is bonded to 1 Ru of the surface.", "closest_bonds": ["adsorbate Cl to surface Ru, 2.29 Å"], "energy_from_the_same_zero_eV": -3.46}], "structure": {"about": "In Å, from the slab's nearest atom, with z along the outward normal.", "cell_ang": [[10.788, 0.0, 0.0], [-5.394, 9.343, 0.0], [0.0, 0.0, 24.0]], "adsorbate": ["Cl 0.01 1.50 1.97"], "nearest_atoms_of_the_slab": ["Ru 0.00 0.00 0.00", "Ru 1.31 2.26 0.00", "Ru -1.30 2.26 0.00", "O 0.01 -1.68 1.11", "O 2.76 3.09 1.11", "O -2.75 3.10 1.12", "Ru 2.72 -0.06 -0.11", "Ru -2.72 -0.06 -0.11", "Ru 0.00 4.65 -0.11", "Ru 1.33 0.74 -2.10"]}}, "as_the_other_functionals_relaxed_it": {"rev-vdW-DF2": {"lattice_longer_by_percent": 0.5, "bond_from_its_Cl_to_Ru_ang": 2.48}, "vdW-DF2": {"lattice_longer_by_percent": 3.6, "bond_from_its_Cl_to_Ru_ang": 2.61}, "RPBE": {"lattice_longer_by_percent": 1.4, "bond_from_its_Cl_to_Ru_ang": 2.52}}, "orbital_levels_from_the_vacuum_eV": {"about": "An empty level within 1.2 eV of the vacuum is left out.", "r²SCAN+rVV10": {"free_adsorbate": {"highest_filled": -8.41, "lowest_empty": -7.13}}}, "runs_below": "They are those on the slab with its adsorbate, and any that ran out of memory. The references' had like inputs, and are left out with their warnings. The first steps were stopped after six on purpose, which the DFT code can call a failure.", "run_times": ["relaxations with a learned potential, and not DFT (69 atoms): 5 s on one shared H100.", "search for poses with the learned potential PET-MAD-S 1.6.0 and D3 (69 atoms): 441 s on 16 vCPUs (AMD EPYC).", "r²SCAN+rVV10 first steps from several poses in the DFT code, 2 runs (69 atoms): 145 to 646 s each on 8 vCPUs (AMD EPYC).", "r²SCAN+rVV10 relaxation (69 atoms): 122 s on 8 vCPUs (AMD EPYC).", "r²SCAN+rVV10 forces at displaced structures, for vibrations, in the DFT code, 2 runs (69 atoms): 1,504 to 1,956 s each on 8 vCPUs (AMD EPYC).", "r²SCAN+rVV10 single point, 2 runs (69 atoms): 1,204 to 1,282 s each on 16 vCPUs (AMD EPYC).", "r²SCAN+rVV10 single point, 2 runs (69 atoms): 339 to 360 s each on 8 vCPUs (AMD EPYC).", "rev-vdW-DF2 relaxation (69 atoms): 91 s on 8 vCPUs (AMD EPYC).", "rev-vdW-DF2 single point (69 atoms): 98 s on 8 vCPUs (AMD EPYC).", "vdW-DF2 relaxation (69 atoms): 114 s on 8 vCPUs (AMD EPYC).", "vdW-DF2 single point (69 atoms): 109 s on 8 vCPUs (AMD EPYC).", "RPBE relaxation (69 atoms): 97 s on 8 vCPUs (AMD EPYC).", "RPBE single point (69 atoms): 100 s on 8 vCPUs (AMD EPYC)."]}